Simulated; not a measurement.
{"formula": "BaTe2O6", "space_group": "Cmcm", "property": "relaxed structure and formation energy", "method": {"name": "r²SCAN", "program": "our DFT code", "known_error": "On oxides and halides in our tests, it missed measured formation enthalpies by 0.07 eV per atom and volumes by 1% on average. Its competing phases and elements may have used one too. Put on one zero, their energies agreed within 0.13 meV per atom in nine of ten, but about one magnetic run in fifty ended in another state."}, "notes": ["A learned potential took the relaxation's first steps, and DFT finished it. No distortion of lower symmetry was looked for, except any that an order of spins or orbitals brings, so the crystal may be unstable against one.", "The values with spin–orbit coupling rest on a further run, with no atom moved. All the others leave it out. In our tests on six compounds, our DFT code and VASP differed by 0.01 eV per atom on average in the coupling's effect on the formation energy.", "The hull is built from a list of measured and predicted phases of these elements, in the same method. Most of those were relaxed by a learned potential and then loosely by DFT, which in a few left the potential's cell as it was.", "A label such as Te1 counts that element's sites, in the structure's order.", "The formation energy is relative to bcc Ba, trigonal Te and O₂ molecules.", "Our list of phases has no other structure of this formula, so none was compared.", "The gap in r²SCAN is typically 20 to 30% too narrow, by our tests."], "values": {"formation_energy_eV_per_atom": -1.68, "energy_above_hull_meV_per_atom": 0, "cohesive_energy_eV_per_atom": 4.3, "band_gap_eV": 2.52, "gap_is_direct": false, "least_direct_gap_eV": 2.93, "density_g_per_cm3": 6.12, "volume_Å3_per_atom": 14.74, "magnetic_order": "none", "formation_energy_with_spin_orbit_eV_per_atom": -1.666, "band_gap_with_spin_orbit_eV": 2.52, "least_direct_gap_with_spin_orbit_eV": 2.94, "dimensions_of_bonding": 3, "is_polar": false, "nearest_neighbours_Å": {"Te–O": 1.83, "Ba–O": 2.88}, "neighbours": {"Ba": "10 O (2 at 2.88, 4 at 3.01 and 4 at 3.02 Å) [4 more O at 3.58 to 3.68 Å]", "Te1": "6 O (4 at 1.92 and 2 at 1.94 Å) [TeO₆ octahedron, angles 87 to 93°]", "Te2": "5 O (1 at 1.83 and 4 at 2.13 Å)", "O1": "1 Te at 1.83 Å and 2 Ba at 2.88 Å", "O2": "2 Te at 1.94 Å (144° apart)", "O3": "2 Te at 1.92 and 2.13 Å (121° apart) and 2 Ba at 3.01 and 3.02 Å"}, "lowest_mixture_of_other_formulas": [{"formula": "BaTe3O8", "space_group": "P4_2/m", "share_of_atoms": 0.667, "formation_energy_eV_per_atom": -1.514, "structure_is_by_analogy": true}, {"formula": "BaTeO4", "space_group": "Pbcn", "share_of_atoms": 0.333, "formation_energy_eV_per_atom": -1.948, "structure_is_from": "the Materials Project"}], "energy_above_that_mixture_meV_per_atom": -21}, "structure": {"cell": {"a": 5.598, "b": 12.87, "c": 7.363}, "sites": [["Ba", "4c", 0, 0.2796, 0.25], ["Te", "4a", 0, 0, 0], ["Te", "4c", 0, 0.5852, 0.25], ["O", "4c", 0, 0.7272, 0.25], ["O", "4c", 0, 0.953, 0.25], ["O", "16h", 0.2362, 0.1051, 0.0449]], "relaxed_in": "r²SCAN", "before_relaxation": {"source": "a calculated one from the Materials Project", "space_group": "Cmcm", "cell": {"a": 5.593, "b": 12.883, "c": 7.349}, "sites": [["Ba", "4c", 0, 0.2808, 0.25], ["Te", "4a", 0, 0, 0], ["Te", "4c", 0, 0.5848, 0.25], ["O", "4c", 0, 0.7267, 0.25], ["O", "4c", 0, 0.953, 0.25], ["O", "16h", 0.2364, 0.1047, 0.045]]}}, "notes_on_the_results": {"notes": ["Through its 10 O, Ba shares faces with 2 Te, edges with 4 Ba and 4 Te, and corners with 2 Ba and 4 Te. Through its 6 O, Te1 shares edges with 2 Ba, and corners with 4 Ba and 6 Te (Te–O–Te 121 to 144°). Through its 5 O, Te2 shares faces with 2 Ba, edges with 2 Ba, and corners with 4 Te (Te–O–Te 121°).", "The relaxed crystal is itself among the listed phases, one from the Materials Project, and the Materials Project or the COD lists a sample in its space group.", "No moments survive from a start with parallel spins.", "The band gap is indirect, from the zone-boundary point k = (0.5, 0.5, 0) to Γ. The least direct gap lies at Γ. Here k is in the reciprocal axes of the conventional cell."]}, "run_times": {"relaxation_and_ground_state": ["Our DFT code, r²SCAN single point (18 atoms, 45 k-points, spin-polarised): 3 s on one H100 GPU.", "Our DFT code, r²SCAN single point (18 atoms, 160 k-points): 17 s on 16 vCPUs (Intel Xeon).", "Our DFT code, r²SCAN single point (18 atoms, 24 k-points): 5 s on 4 vCPUs (AMD EPYC 9R45).", "Our DFT code, r²SCAN relaxation (18 atoms, 45 k-points, 9 steps): 10 s on 16 vCPUs (AMD EPYC).", "Our DFT code, r²SCAN single point with band energies (18 atoms, 45 k-points, bands at 67 k-points): 4 s on one H100 GPU.", "Our DFT code, r²SCAN single point with band energies (18 atoms, 45 k-points, bands at 9 k-points): 11 s on 4 vCPUs (Intel Xeon 6975P-C).", "Our DFT code, r²SCAN+SOC single point with band energies (18 atoms, 24 k-points, bands at 11 k-points): 13 s on 16 vCPUs (AMD EPYC).", "Together these used 12 vCPU-minutes and 6 s of an H100."]}}